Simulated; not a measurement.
{"formula": "Ru2TaSn", "space_group": "I4/mmm", "property": "altermagnetism and spin splitting", "method": {"name": "r²SCAN", "program": "dft", "known_error": "Its classing of a given order agreed with a second analysis for all 137 antiferromagnets in our tests, so it is as sure as the calculated order and structure."}, "notes": ["In the calculated order, spins are opposed in all of the Ru–Ru pairs at 3.08 Å and in none at 3.23 Å. The real crystal's pattern can be another.", "The values leave out spin–orbit coupling.", "The remaining notes are on the crystal's structure and ground state.", "The magnetic orders were compared without spin–orbit coupling, which is strong on Ru, and can change which is lowest.", "r²SCAN can give a metal moments that are too large, or that the real one lacks, and can choose the wrong order."], "caution": "The crystal's structure or ground state is in some doubt; see the notes after the results.", "structure": {"cell": {"a": 4.567, "c": 6.159}, "sites": [["Ru", "4d", 0, 0.5, 0.25], ["Ta", "2a", 0, 0, 0], ["Sn", "2b", 0, 0, 0.5]], "relaxed_in": "r²SCAN", "starting_structure": "a calculated one from the Open Quantum Materials Database"}, "values": {"is_altermagnet": false, "largest_spin_moment_within_a_sphere_μB": 0.57}, "ground_state": {"method": "r²SCAN", "program": "dft", "energy_above_hull_meV_per_atom": 26, "magnetic_order": "antiferromagnetic", "kind_of_order_is_decided_in_this_method": false}, "notes_on_the_results": {"notes": ["It isn't an altermagnet, since a translation takes one spin's atoms to the other's, which makes the two spins' bands the same at every k-point. None of the orders that were searched is one.", "The remaining notes are on the crystal's structure and ground state.", "The crystal's relaxation began in space group Fm-3m with 4 atoms in the primitive cell, and didn't keep that symmetry.", "The crystal lies 26 meV per atom above another structure of this formula, one from OQMD in space group I4/mmm too, with much the same sites.", "The magnetic order is undecided, since the lowest states are too close to rank with confidence."]}}